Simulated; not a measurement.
{"property": "hyperfine couplings of a paramagnetic defect, as ESR and ENDOR would see them", "host": "Hf₀.₅Zr₀.₅O₂ in hafnia's polar orthorhombic form, with Hf and Zr in alternate (001) planes", "formula": "HfZrO4", "defect": "Al on a site of Zr next to N on a site of O", "symbol": "Al_Zr–N_O", "charge": -1, "spin_S": "1/2", "lies_on": "site 1 of O's 4 kinds (1 Hf and 2 Zr at a mean 2.11 Å in the crystal)", "method": "Every coupling is calculated by DFT, and not measured, in the plane-wave PAW program VASP 6.6.1 (a patched build), with the tensors as in Szász, Hornos, Marsman and Gali (Phys. Rev. B 88, 075202). Each is under its method's name: the screened hybrid HSE06; DD-PBE0, an unscreened hybrid with a share of 1/ε∞ = 0.205 of exact exchange (with ε∞ from r²SCAN in our DFT code); the meta-GGA r²SCAN; or the GGA PBEsol. With less exact exchange a trapped carrier tends to spread further. The cell has 144 sites, on r²SCAN's lattice from our DFT code, with the Γ point alone, a cutoff of 400 eV and the PAW files Al_GW, Hf_sv, N, O and Zr_sv_GW. The starting structure and the spin came from an earlier search over sites, shapes and spins, in r²SCAN and HSE06 in our DFT code. HSE06 relaxed it at that spin, aiming at forces under 0.05 eV/Å. Each method was then made self-consistent at that one structure and spin, from HSE06's orbitals. The contact term includes VASP's perturbative term for the core's polarisation at N and O, which VASP finds with a GGA's potential in every method. It leaves out the frozen core's polarisation at Al, Hf and Zr. No quadrupole coupling is given for Hf, as the field gradient there depends too much on the PAW file or on spin–orbit coupling. The calculation is scalar-relativistic, with no spin–orbit coupling, and so has no g shift and no orbital term. It has no vibrations either. Nuclear spins, moments and abundances are from EasySpin's table, after Stone (IAEA INDC(NDS)-0658 and 0650).", "lab_check": "For nuclei other than transition-metal guests' own, the method passed its check against 73 measured couplings of 45 centres: HSE06's median error in a coupling's size was 7%, with 65 within 30%. DD-PBE0's was 7%, r²SCAN's 10% and PBEsol's 19%. HSE06's median error in 16 measured quadrupole couplings' sizes was 8%, and 58 of 71 centres had the point group of their source's model. Signs weren't checked, and many of the measured values were read from abstracts or from others' tables. Another 8 measured centres have no finished calculation.", "known_error": "In tests in HSE06 on a few centres, the largest coupling of the atom with the most spin changed by up to 7% in a cell twice as large (5 centres, in SiC, AlN, Si₃N₄ and HfO₂), by up to 3% with a higher cutoff and finer grids (9 centres), and by under 1% when relaxed further (10). In the first two of those tests, weaker couplings changed by up to 11% and 6%. All of those were at the Γ point. For five more centres in smaller cells of InGaZnO₄, In₂O₃ and ZnO, three of them at a mean-value point, the higher cutoff and finer grids changed none by over 4%. In narrower gaps the spin reaches further, and the errors are larger: for Se⁺ in Si, in PBEsol, 512 sites on a mesh changed the nearest Si's coupling by about 20%, and a weaker one by over a factor of two. Each PAW file was tested on a few small radicals or free ions, against all-electron X2C in PySCF in the same functional, with the coupling's operator by our own code. Each isotope below has VASP's error in a for the worst test with s-like spin, and for the worst with pure p or d spin, whose a comes from polarisation alone, where there was such a test. Those errors are percentages of the all-electron HSE06 value, and a positive one lies on the side away from zero. With p or d spin, much of r²SCAN's and PBEsol's difference from HSE06 in a is this error in the core's treatment, so b and the atoms' spins compare the functionals more fairly. The field gradients weren't tested in that way. Quadrupole couplings of B, Zn, Ga, Ge and In may be somewhat off. Searching 61 defects again, with three times the random moves, found a lower state at 7 of their 183 stable charges (4%).", "definitions": "Couplings are for H = S·A·I, with the state's whole spin S, and include the sign of the isotope's magnetic moment. The isotropic part a is the contact term. The axial part b is half of the dipolar principal value of largest size, so an axial tensor has a + 2b along its axis and a − b across it. At g = 2, 28.0 MHz splits a line by 1 mT. Vzz is the electric field gradient's principal value of largest size, and η is |Vxx − Vyy|/|Vzz|. In the methods other than HSE06, b and Vzz are from the principal values whose axes lie nearest to HSE06's. An atom's spin is the net spin, in electrons, of all the space that is nearer to it than to any other atom, so a vacancy's is shared among its neighbours. The parts by angular momentum are those within its PAW sphere, which misses much of a diffuse orbital and can take in some of a neighbour's. Places are in Å from the defect's middle. They and the axes are in the Cartesian frame of the primitive cell below. A small v is a vacancy.", "notes": ["The quadrupole coupling of Al may be somewhat too small, through its PAW file.", "A small a of Zr is rough, and wasn't used in finding the point group. The couplings were calculated with VASP's fine grid doubled. "], "structure_in_HSE06": {"in_words": "One Al lies 0.30 Å from a 7-fold site of Zr, with 5 O at 1.92 to 2.06 Å and 1 N at 1.97 Å. One N lies on a 3-fold site of O, with 1 Al at 1.97 Å, 1 Hf at 2.22 Å, 1 Zr at 2.25 Å and 3 O at 2.64 to 2.71 Å. Those two atoms are 1.97 Å apart.", "atoms_as_element_x_y_z_spin": ["Al -0.51 0.72 0.44 0.00", "N 0.51 -0.72 -0.44 0.87", "O -0.88 -0.25 2.06 0.01", "O 0.97 1.71 1.38 0.00", "O -2.08 -0.22 -0.41 0.02", "O -1.58 2.06 1.50 0.00", "O -1.23 2.03 -0.97 0.00", "Hf 0.05 -1.87 -2.28 0.00", "Zr 2.30 -1.87 0.26 -0.01", "O 3.17 -0.22 -0.52 0.04", "O 1.29 -3.24 -1.03 0.00", "O 1.47 1.95 -1.20 0.01", "O 1.77 -0.89 -3.03 0.02", "O 1.79 -0.96 2.13 0.00", "O -1.33 -2.90 -1.03 0.02"]}, "spin_on_all_atoms_by_element": {"HSE06": {"Al": 0.0, "Hf": 0.0, "N": 0.87, "O": 0.14, "Zr": -0.01}, "DD-PBE0": {"Al": 0.0, "Hf": 0.0, "N": 0.86, "O": 0.15, "Zr": -0.01}, "r²SCAN": {"Al": -0.01, "Hf": -0.01, "N": 0.86, "O": 0.16, "Zr": -0.01}, "PBEsol": {"Al": 0.0, "Hf": 0.0, "N": 0.8, "O": 0.2, "Zr": 0.0}}, "isotopes": {"¹⁴N": {"I": "1", "γ/2π_MHz/T": 3.078, "Q_barn": 0.02044, "natural_abundance_percent": 99.632, "tests_on_radicals": {"with s-like spin": {"all_electron_a_in_HSE06_MHz": 127, "VASP's_error_percent": {"HSE06": 2, "r²SCAN": 13, "PBEsol": 5}}, "with pure p spin": {"all_electron_a_in_HSE06_MHz": 26.2, "VASP's_error_percent": {"HSE06": 6, "r²SCAN": 67, "PBEsol": 22}}, "VASP's_error_in_b_in_HSE06_percent": 3}}, "²⁷Al": {"I": "5/2", "γ/2π_MHz/T": 11.103, "Q_barn": 0.1466, "natural_abundance_percent": 100.0, "tests_on_radicals": {"with s-like spin": {"all_electron_a_in_HSE06_MHz": 640, "VASP's_error_percent": {"HSE06": -1, "r²SCAN": -5, "PBEsol": 0}}, "with pure p spin": {"all_electron_a_in_HSE06_MHz": -118, "VASP's_error_percent": {"HSE06": 4, "r²SCAN": 11, "PBEsol": -4}}, "VASP's_error_in_b_in_HSE06_percent": 0}}, "¹⁷O": {"I": "5/2", "γ/2π_MHz/T": -5.774, "Q_barn": -0.0256, "natural_abundance_percent": 0.038, "tests_on_radicals": {"with s-like spin": {"all_electron_a_in_HSE06_MHz": -275, "VASP's_error_percent": {"HSE06": 3, "r²SCAN": 15, "PBEsol": 6}}, "with pure p spin": {"all_electron_a_in_HSE06_MHz": -58.8, "VASP's_error_percent": {"HSE06": 5, "r²SCAN": 69, "PBEsol": 19}}, "VASP's_error_in_b_in_HSE06_percent": 2}}, "¹⁷⁷Hf": {"I": "7/2", "γ/2π_MHz/T": 1.728, "Q_barn": 3.37, "natural_abundance_percent": 18.6, "tests_on_radicals": {"with pure d spin": "none", "with s-like spin": {"all_electron_a_in_HSE06_MHz": 511, "VASP's_error_percent": {"HSE06": 10, "r²SCAN": 10, "PBEsol": 12}}, "VASP's_error_in_b_in_HSE06_percent": -7}}, "⁹¹Zr": {"I": "5/2", "γ/2π_MHz/T": -3.975, "Q_barn": -0.176, "natural_abundance_percent": 11.22, "tests_on_radicals": {"with pure d spin": {"all_electron_a_in_HSE06_MHz": 241, "VASP's_error_percent": {"HSE06": 16, "r²SCAN": 58}}, "with s-like spin": {"all_electron_a_in_HSE06_MHz": -255, "VASP's_error_percent": {"HSE06": -12, "r²SCAN": -9, "PBEsol": -10}}, "VASP's_error_in_b_in_HSE06_percent": 0}}}, "about_the_shells": "No symmetry was imposed on the runs. The approximate point group has those of the crystal's operations that keep the nearby atoms within 0.07 Å (0.2 Å in a flexible network, if its bonds match), and the main spins and their couplings within 15%, in HSE06 or on a mesh if one was run. Spins and tensors are averaged over it, since the supercell and its k-point often have less symmetry than the defect. Where they split like nuclei by more than that, the group found is too low. A shell is the nuclei of one element that lie about as far from the defect's middle and whose principal values match within about 5% of the largest, by symmetry or by chance. Its values are their mean, and its place, neighbours and axis are those of one of them. Only the defect's own atoms, those with the most spin and the most strongly coupled are given, and none that lies nearly as close to the defect's image in the next cell. The values are for one frozen structure, whose spin can be gathered on fewer atoms than ESR finds. A real centre that hops or tunnels between like distortions shows their average, and one on another of the host's sites may differ.", "approximate_point_group": "C1", "shells": [{"nucleus": "¹⁴N", "count": 1, "role": "the defect's own and the one with the most spin in HSE06", "place_Å": "0.51 -0.72 -0.44", "neighbours": "1 Al at 1.97 Å, 1 Hf at 2.22 Å and 1 Zr at 2.25 Å", "spin_on_each_atom": {"HSE06": 0.871, "DD-PBE0": 0.864, "r²SCAN": 0.859, "PBEsol": 0.802}, "spin_in_its_sphere_in_HSE06": {"s": 0.019, "p": 0.537}, "isotropic_a_MHz": {"HSE06": 22.5, "DD-PBE0": 21.3, "r²SCAN": 47.7, "PBEsol": 18.2}, "core's_part_of_a_in_HSE06_MHz": -38.7, "axial_b_MHz": {"HSE06": 37.9, "DD-PBE0": 37.8, "r²SCAN": 38.1, "PBEsol": 34.8}, "principal_values_in_HSE06_MHz": [98.3, -15.8, -15.0], "axis_of_b_in_HSE06": "0.74 0.58 -0.34", "quadrupole_coupling_eQVzz/h_MHz": {"HSE06": 5.71, "DD-PBE0": 5.7, "r²SCAN": 5.62, "PBEsol": 5.37}, "η_in_HSE06": 0.18}, {"nucleus": "²⁷Al", "count": 1, "role": "the defect's own", "place_Å": "-0.51 0.72 0.44", "from_the_nearest_atom_with_the_most_spin_Å": 1.97, "neighbours": "5 O at 1.92 to 2.06 Å and 1 N at 1.97 Å", "spin_on_each_atom": {"HSE06": -0.003, "DD-PBE0": -0.003, "r²SCAN": -0.005, "PBEsol": -0.002}, "spin_in_its_sphere_in_HSE06": {"s": -0.004, "p": -0.004, "d": 0.001}, "isotropic_a_MHz": {"HSE06": -36.6, "DD-PBE0": -35.9, "r²SCAN": -37.9, "PBEsol": -34.9}, "axial_b_MHz": {"HSE06": 0.87, "DD-PBE0": 0.88, "r²SCAN": 0.78, "PBEsol": 0.91}, "principal_values_in_HSE06_MHz": [-37.6, -37.3, -34.8], "axis_of_b_in_HSE06": "-0.13 0.98 0.14", "quadrupole_coupling_eQVzz/h_MHz": {"HSE06": -6.37, "DD-PBE0": -6.35, "r²SCAN": -6.2, "PBEsol": -6.19}, "η_in_HSE06": 0.45}, {"nucleus": "¹⁷O", "count": 1, "place_Å": "3.17 -0.22 -0.52", "from_the_nearest_atom_with_the_most_spin_Å": 2.7, "neighbours": "2 Zr at 2.02 to 2.20 Å and 1 Hf at 2.12 Å", "spin_on_each_atom": {"HSE06": 0.041, "DD-PBE0": 0.043, "r²SCAN": 0.046, "PBEsol": 0.057}, "spin_in_its_sphere_in_HSE06": {"s": 0.002, "p": 0.034}, "isotropic_a_MHz": {"HSE06": -13.5, "DD-PBE0": -13.1, "r²SCAN": -15.9, "PBEsol": -11.1}, "core's_part_of_a_in_HSE06_MHz": 5.65, "axial_b_MHz": {"HSE06": -7.0, "DD-PBE0": -7.24, "r²SCAN": -7.86, "PBEsol": -9.06}, "principal_values_in_HSE06_MHz": [-27.5, -6.54, -6.42], "axis_of_b_in_HSE06": "0.99 -0.12 0.02", "quadrupole_coupling_eQVzz/h_MHz": {"HSE06": 1.5, "DD-PBE0": 1.46, "r²SCAN": 1.37, "PBEsol": 1.32}, "η_in_HSE06": 0.63}, {"nucleus": "¹⁷⁷Hf", "count": 1, "place_Å": "0.05 -1.87 -2.28", "from_the_nearest_atom_with_the_most_spin_Å": 2.22, "neighbours": "6 O at 2.02 to 2.32 Å and 1 N at 2.22 Å", "spin_on_each_atom": {"HSE06": -0.004, "DD-PBE0": -0.003, "r²SCAN": -0.005, "PBEsol": -0.002}, "spin_in_its_sphere_in_HSE06": {"s": -0.001, "d": -0.006}, "isotropic_a_MHz": {"HSE06": -20.9, "DD-PBE0": -20.1, "r²SCAN": -23.1, "PBEsol": -16.9}, "axial_b_MHz": {"HSE06": 0.62, "DD-PBE0": 0.62, "r²SCAN": 0.58, "PBEsol": 0.62}, "principal_values_in_HSE06_MHz": [-22.0, -21.1, -19.7]}, {"nucleus": "¹⁷O", "count": 1, "place_Å": "-2.08 -0.22 -0.41", "from_the_nearest_atom_with_the_most_spin_Å": 2.64, "neighbours": "1 Al at 2.01 Å, 1 Zr at 2.01 Å and 1 Hf at 2.12 Å", "spin_on_each_atom": {"HSE06": 0.021, "DD-PBE0": 0.023, "r²SCAN": 0.026, "PBEsol": 0.035}, "spin_in_its_sphere_in_HSE06": {"s": 0.001, "p": 0.018}, "isotropic_a_MHz": {"HSE06": -7.44, "DD-PBE0": -7.34, "r²SCAN": -8.95, "PBEsol": -6.71}, "core's_part_of_a_in_HSE06_MHz": 2.96, "axial_b_MHz": {"HSE06": -3.95, "DD-PBE0": -4.13, "r²SCAN": -4.67, "PBEsol": -5.72}, "principal_values_in_HSE06_MHz": [-15.3, -3.55, -3.42], "axis_of_b_in_HSE06": "0.91 -0.41 -0.02", "quadrupole_coupling_eQVzz/h_MHz": {"HSE06": -1.61, "DD-PBE0": -1.58, "r²SCAN": -1.53, "PBEsol": -1.37}, "η_in_HSE06": 0.88}, {"nucleus": "¹⁷O", "count": 1, "place_Å": "1.77 -0.89 -3.03", "from_the_nearest_atom_with_the_most_spin_Å": 2.88, "neighbours": "2 Hf at 2.05 to 2.12 Å and 1 Zr at 2.16 Å", "spin_on_each_atom": {"HSE06": 0.018, "DD-PBE0": 0.019, "r²SCAN": 0.02, "PBEsol": 0.023}, "spin_in_its_sphere_in_HSE06": {"s": 0.001, "p": 0.015}, "isotropic_a_MHz": {"HSE06": -7.59, "DD-PBE0": -7.43, "r²SCAN": -8.5, "PBEsol": -6.9}, "core's_part_of_a_in_HSE06_MHz": 2.48, "axial_b_MHz": {"HSE06": -3.29, "DD-PBE0": -3.37, "r²SCAN": -3.57, "PBEsol": -3.87}, "principal_values_in_HSE06_MHz": [-14.2, -4.34, -4.25], "axis_of_b_in_HSE06": "-0.30 0.06 0.95", "quadrupole_coupling_eQVzz/h_MHz": {"HSE06": 1.86, "DD-PBE0": 1.82, "r²SCAN": 1.72, "PBEsol": 1.62}, "η_in_HSE06": 0.75}, {"nucleus": "¹⁷O", "count": 1, "place_Å": "-1.33 -2.90 -1.03", "from_the_nearest_atom_with_the_most_spin_Å": 2.91, "neighbours": "2 Hf at 2.12 to 2.27 Å and 2 Zr at 2.14 to 2.28 Å", "spin_on_each_atom": {"HSE06": 0.019, "DD-PBE0": 0.019, "r²SCAN": 0.02, "PBEsol": 0.023}, "spin_in_its_sphere_in_HSE06": {"s": 0.001, "p": 0.013}, "isotropic_a_MHz": {"HSE06": -6.67, "DD-PBE0": -6.49, "r²SCAN": -7.62, "PBEsol": -5.54}, "core's_part_of_a_in_HSE06_MHz": 2.21, "axial_b_MHz": {"HSE06": -3.0, "DD-PBE0": -3.07, "r²SCAN": -3.36, "PBEsol": -3.41}, "principal_values_in_HSE06_MHz": [-12.7, -3.67, -3.66], "axis_of_b_in_HSE06": "0.58 0.71 0.41", "quadrupole_coupling_eQVzz/h_MHz": {"HSE06": -0.97, "DD-PBE0": -0.97, "r²SCAN": -1.0, "PBEsol": -0.93}, "η_in_HSE06": 0.57}, {"nucleus": "⁹¹Zr", "count": 1, "place_Å": "2.30 -1.87 0.26", "from_the_nearest_atom_with_the_most_spin_Å": 2.25, "neighbours": "6 O at 2.02 to 2.35 Å and 1 N at 2.25 Å", "spin_on_each_atom": {"HSE06": -0.008, "DD-PBE0": -0.008, "r²SCAN": -0.01, "PBEsol": -0.007}, "spin_in_its_sphere_in_HSE06": {"s": -0.003, "d": -0.009, "f": 0.001}, "isotropic_a_MHz": {"HSE06": 11.0, "DD-PBE0": 10.1, "r²SCAN": 11.3, "PBEsol": 8.57}, "axial_b_MHz": {"HSE06": -0.74, "DD-PBE0": -0.75, "r²SCAN": -0.75, "PBEsol": -0.82}, "principal_values_in_HSE06_MHz": [12.3, 11.1, 9.51], "quadrupole_coupling_eQVzz/h_MHz": {"HSE06": 26.1, "DD-PBE0": 26.0, "r²SCAN": 25.7, "PBEsol": 25.7}, "η_in_HSE06": 0.71}], "agreement_between_methods": {"about": "Each is against HSE06. The overlap is 1 − Σ|s − s′|/Σ(|s| + |s′|) over all atoms, and is 1 where their spins are the same. The counts and the mean are over the shells above that have a principal value of 5 MHz or more in HSE06, and the mean is of the changes' sizes, in the principal value whose axis lies nearest to that of HSE06's largest. DD-PBE0 has nearly HSE06's share of exact exchange in this host, so their agreement is little test.", "DD-PBE0": {"overlap_of_the_atoms'_spins": 0.99, "shells_with_the_same_sign_of_a": "8 of 8", "same_strongest_shell": true, "mean_change_in_the_largest_principal_value_percent": 2}, "r²SCAN": {"overlap_of_the_atoms'_spins": 0.98, "shells_with_the_same_sign_of_a": "8 of 8", "same_strongest_shell": true, "mean_change_in_the_largest_principal_value_percent": 12}, "PBEsol": {"overlap_of_the_atoms'_spins": 0.93, "shells_with_the_same_sign_of_a": "8 of 8", "same_strongest_shell": true, "mean_change_in_the_largest_principal_value_percent": 10}}, "host_crystal": {"space_group": "Pc", "primitive_cell_Å": ["0.0000 5.0511 0.0000", "-0.0077 0.0000 5.0781", "5.2654 0.0000 -0.0080"], "supercell_matrix": [[-2, 1, -1], [1, -2, -1], [-1, -2, 1]], "nearest_image_Å": 12.5}, "run_times": ["a rough start in PBEsol or PBEsol+U, an HSE06 relaxation, and the couplings in HSE06 and then in the three other methods, in VASP (144 atoms): 11,003 s on 16 vCPUs (AMD EPYC)."]}